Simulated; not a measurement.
{"material": "A free film of tetragonal (P4₂/nmc) Hf0.5Zr0.5O2 with (110) faces, 7 layers of cations thick, at its crystal's own lattice, bare", "series": ["A free film of tetragonal (P4₂/nmc) Hf0.5Zr0.5O2 with (110) faces, at its crystal's own lattice, bare. What changes is the thickness.", "A free film of a compound in the phase tetragonal (P4₂/nmc) with (110) faces, 7 layers of cations thick, at its crystal's own lattice, bare. What changes is the compound.", "A free film of Hf0.5Zr0.5O2 with faces that come from the fluorite cube's {100}, 7 layers of cations thick, at its crystal's own lattice, bare. What changes is the phase and its face."], "method": "Plane-wave PAW DFT in VASP 6.6.1, with static nuclei and a 600 eV cutoff, on a neutral periodic film of Hf7Zr7O28 with 14 Å of vacuum and a dipole correction. It was cut from the crystal's r²SCAN+rVV10 structure (indexed on a cell of 3.580, 3.580 and 5.181 Å at 90.0°, 90.0° and 90.0°), with a face of 5.062 × 5.181 Å at 90.0°. Hf and Zr fill alternate planes, which cross the film. Energies are on a 2×2 k-mesh that is shifted off Γ. Levels are on a 2×2 one with Γ, which can miss a band's edge, and so are HSE06's energies, as differences from r²SCAN+rVV10's. One-shot HSE06 is HSE06's energy and levels on r²SCAN+rVV10's orbitals, without self-consistency. There is no vibrational energy, substrate or electrode. The learned potential PET-MAD, with an electrostatic term of ours, relaxed 149 arrangements of a face on 1 cut between the layers of cations, with the inside held, and then 57 whole films. It also relaxed 17 starts made from the forms that like films take at another thickness or strain, in a smaller cell or in a like compound, or from its own with Hf and Zr exchanged. This film comes from such a start. With steps from PET-MAD, r²SCAN+rVV10 relaxed 14 structures, and this is the lowest. The others ended +0.33, +0.34, +0.34, +0.45, +0.51, +0.51, +0.62, +1.37, +1.41, +1.50, +1.51, +1.51 and +1.51 eV from it. One that only DFT keeps may have little or no barrier against leaving its phase. No larger cell was searched, and no other phase unless this film or a like one fell into it. Every atom was free, with no symmetry. The other functionals' values are single points on that structure and on its crystal's. By our own marks, a film keeps its phase if at most a twentieth of its middle layers' bonds break, as few are new, and as vectors they lie within 0.3 Å of the crystal's on average, and keep 40% of the differences between their lengths. A bond that moves by over 1.2 Å counts as broken.", "known_errors": ["r²SCAN+rVV10's bare surface energies, as means over Wulff shapes, against 17 measured on oxides, nearly all by calorimetry on powders: 28% off on average (our mark is 25%), and 7 are too large in size; the changes between them are 79% off (mark 50%), and 37 of 49 go the right way. This missed our marks. The measurements disagree too: monoclinic ZrO2 has 3.45 J/m² by its heat of solution (Radha et al., 2009), and 1.93 by that of adsorbing water (Drazin and Castro, 2015).", "r²SCAN+rVV10's shifts of the outer atoms, against 18 from diffraction on TiO2, Al2O3, MgO and ZnO: 64% off on average (our mark is 40%), and 12 are too large in size; 16 of 18 have the right sign. This missed our marks.", "The crystals' ionisation energies in HSE06, one-shot or self-consistent, against 9 from photoemission on oxides and GaN: 7% off on average (our mark is 10%), and 3 are too large in size; the changes between them are 71% off (mark 50%), and 24 of 27 go the right way. This missed our marks.", "A search with twice the effort, from another seed, found a lower form, by over 0.02 J/m², in 0 of 40 bare films that keep their phase. The largest gain was 0.00 J/m², or 0% of their mean surface energy.", "The records give the forms so found, but a film with no such start may have missed as much.", "In PBEsol, Quantum ESPRESSO's energies for each area differ from VASP's by 1.1% on average, in 82 of our bare films.", "On average over the 306 of our bare Hf0.5Zr0.5O2 films that had both, one-shot HSE06 differs from self-consistent HSE06 by 0.2% in the energy for each area, +0.05 eV (+0.6%) in the ionisation energy and +0.13 eV (+2.4%) in the gap."], "doubts": ["Some of these results are doubtful; see the notes after them."], "thickness_at_the_crystal's_density_nm": 1.77, "r²SCAN+rVV10_phase": "Of the 64 bonds that its middle has as cut, it has broken 8, and it has made 0 new. As vectors they lie 0.77 Å from the crystal's, and have 0% of the differences between their lengths. The coordination there is 6.6. So it has left its phase, as it was cut. Of the compound's crystals that we calculated, each turned and strained to fit, the nearest to its middle is monoclinic (P2₁/c), with the atoms a root-mean-square 0.11 Å off, and the next is non-polar orthorhombic (Pbcn), at 0.36 Å.", "energies": {"about": "The film's energy over that of its crystal, for the area of its two faces, so it's their mean.", "excess_energy_J_per_m2": {"r²SCAN+rVV10": 1.52, "r²SCAN": 1.189, "PBEsol": 1.16, "LDA": 1.513, "one-shot HSE06": 1.001, "HSE06": 1.003, "spread_as_percent_of_the_main_value": 34}, "the_compound's_usual_phase": "monoclinic (P2₁/c)", "the_film's_energy_over_that_phase's_crystal_meV_per_cation": {"r²SCAN+rVV10": 450.4, "r²SCAN": 392.1, "PBEsol": 377.8, "LDA": 438.4, "one-shot HSE06": 360.0, "HSE06": 359.4}, "its_own_crystal's_part_of_that_meV_per_cation": {"r²SCAN+rVV10": 94.9, "r²SCAN": 114.1, "PBEsol": 106.6, "LDA": 84.7, "one-shot HSE06": 125.9, "HSE06": 124.8}}, "r²SCAN+rVV10_stress": {"about": "The film's stress beyond its crystal's, as the mean of its two faces. It's positive where a face would shrink, and x is along the cell's first axis.", "excess_stress_N_per_m": {"xx": 0.1, "yy": 2.22, "xy": 0.28}}, "levels_eV": {"the_top's_vacuum_over_the_bottom's": {"r²SCAN+rVV10": -0.06, "r²SCAN": -0.06, "PBEsol": -0.05, "LDA": -0.06, "HSE06": -0.07}, "about_the_edges": "Against the vacuum beside each face. The film's own edges are its last filled and first empty levels, wherever in the film they lie.", "the_film's_own_edges": {"r²SCAN+rVV10": {"top": {"ionisation_energy": 7.38, "electron_affinity": 3.34}, "bottom": {"ionisation_energy": 7.44, "electron_affinity": 3.4}, "gap": 4.04}, "one-shot HSE06": {"top": {"ionisation_energy": 8.14, "electron_affinity": 2.89}, "bottom": {"ionisation_energy": 8.21, "electron_affinity": 2.96}, "gap": 5.25}, "HSE06": {"top": {"ionisation_energy": 8.09, "electron_affinity": 2.96}, "bottom": {"ionisation_energy": 8.16, "electron_affinity": 3.02}, "gap": 5.13}}}, "r²SCAN+rVV10_structure": {"about": "Coordinations are Hoppe's effective ones, with their weighted bond lengths. An anion's charge is Bader's, with its hydrogens'. A face's anions are those down to 1.2 Å under its outer layer of cations.", "space_group_within_0.05_A": "P1", "its_cut_leaves_two_like_faces": true, "the_crystal": {"coordination": 6.7, "bond_A": 2.15, "bader_charge_e": 2.68, "anions": ["8 O on 4 cations at 2.22 Å, -1.34 e"]}, "layers_of_cations_from_the_top": {"coordination": [4.9, 6.3, 6.6, 6.6, 6.6, 6.3, 4.9], "bond_A": [2.059, 2.117, 2.124, 2.125, 2.124, 2.117, 2.054], "bader_charge_e": [2.6, 2.66, 2.66, 2.66, 2.66, 2.66, 2.59]}, "spacings_between_them_A": [2.651, 2.655, 2.634, 2.648, 2.644, 2.667], "their_changes_from_the_crystal's_percent": [4.7, 4.9, 4.1, 4.6, 4.5, 5.4], "each_face's_anions_and_any_foreign_ones_inside": {"top": ["2 O on 2 cations at 2.03 Å, -1.28 e", "1 O on 3 cations at 2.05 Å, -1.28 e", "1 O on 4 cations at 2.23 Å, -1.37 e"], "bottom": ["2 O on 2 cations at 2.03 Å, -1.27 e", "1 O on 3 cations at 2.05 Å, -1.28 e", "1 O on 4 cations at 2.24 Å, -1.37 e"]}, "cell_A": [[5.062, 0.0, 0.0], [0.0, 5.181, 0.0], [0.0, 0.0, 32.0]], "fractional_positions": {"O": "0.9944 0.2849 0.7807; 0.4420 0.7925 0.7705; 0.5133 0.2861 0.7279; 0.9078 0.7370 0.7159; 0.9846 0.2296 0.7000; 0.3690 0.6725 0.6844; 0.4568 0.1783 0.6468; 0.8252 0.7378 0.6298; 0.9176 0.2547 0.6191; 0.2836 0.8136 0.6003; 0.3773 0.3164 0.5649; 0.7436 0.7475 0.5460; 0.8384 0.2401 0.5370; 0.2040 0.6714 0.5177; 0.2987 0.1739 0.4829; 0.6611 0.7362 0.4633; 0.7569 0.2536 0.4542; 0.1208 0.8150 0.4354; 0.2114 0.3157 0.3994; 0.5831 0.7537 0.3814; 0.6737 0.2474 0.3705; 0.0477 0.6835 0.3540; 0.1311 0.1847 0.3153; 0.5207 0.7294 0.3004; 0.5894 0.2454 0.2840; 0.9909 0.7902 0.2723; 0.0453 0.2999 0.2291; 0.5056 0.7848 0.2193", "Zr": "0.7524 0.0339 0.7529; 0.1363 0.9495 0.6597; 0.6134 0.0377 0.5889; 0.9686 0.9518 0.4939; 0.4482 0.0386 0.4238; 0.8094 0.9560 0.3290; 0.2803 0.0316 0.2545", "Hf": "0.2165 0.5217 0.7439; 0.6957 0.4505 0.6714; 0.0489 0.5352 0.5763; 0.5343 0.4533 0.5066; 0.8834 0.5393 0.4112; 0.3655 0.4551 0.3408; 0.7448 0.5417 0.2486"}}, "notes_on_the_results": {"doubts": ["This film has left the phase that it was cut from, so its values are those of the lowest form that was found, and its energy for each area isn't that phase's surface energy. "]}, "run_times": ["a crystal's r²SCAN+rVV10 relaxation in VASP, with steps from PET-MAD, 5 runs (12 to 24 atoms): 246 to 776 s each on 16 vCPUs (AMD EPYC, Intel Xeon).", "a search of the faces with the learned potential PET-MAD, 2 runs (42 atoms): 383 to 496 s each on 16 vCPUs (AMD EPYC).", "a film's r²SCAN+rVV10 relaxation in VASP, with steps from PET-MAD, 26 runs (42 atoms): 313 to 2,228 s each on 16 vCPUs (AMD EPYC, Intel Xeon).", "relaxations with the learned potential PET-MAD, 3 runs (42 atoms): 94 to 126 s each on 8 vCPUs (AMD EPYC, Intel Xeon).", "a film's single points in VASP, in r²SCAN+rVV10, r²SCAN, PBEsol and the LDA, with Bader's charges by critic2 (42 atoms): 736 s on 16 vCPUs (AMD EPYC).", "a film's one-shot HSE06 single point in VASP, after one in r²SCAN+rVV10 (42 atoms): 488 s on 16 vCPUs (Intel Xeon).", "a film's HSE06 single point in VASP, after one in r²SCAN+rVV10 (42 atoms): 2,506 s on 32 vCPUs (Intel Xeon).", "a crystal's single points in VASP, in r²SCAN+rVV10, r²SCAN, PBEsol and the LDA, with Bader's charges by critic2 (12 atoms): 136 s on 8 vCPUs (Intel Xeon).", "a crystal's one-shot HSE06 single point in VASP, after one in r²SCAN+rVV10, 3 runs (12 atoms): 97 to 210 s each on 8 vCPUs (AMD EPYC).", "a crystal's HSE06 single point in VASP, after one in r²SCAN+rVV10 (12 atoms): 750 s on 16 vCPUs (AMD EPYC).", "a crystal's single points in VASP, in r²SCAN+rVV10, r²SCAN, PBEsol and the LDA, with Bader's charges by critic2, 2 runs (12 atoms): 192 to 322 s each on 16 vCPUs (AMD EPYC).", "a crystal's HSE06 single point in VASP, after one in r²SCAN+rVV10, 2 runs (12 atoms): 929 to 1,123 s each on 32 vCPUs (AMD EPYC)."]}